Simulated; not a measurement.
{"formula": "Y(SeO3)F", "space_group": "P2_1/m", "property": "point defect", "of": {"defect": "Zr on Y's site"}, "method": {"name": "r²SCAN supercell at one k-point, searched from several starting structures in PBEsol, corrected for its size, and set against HSE06's band edges", "program": "VASP 6.6.1, with our DFT code for the band edges and the permittivity, and pydefect 0.10.1 for the correction", "known_error": "Twenty donors' levels were 0.15 eV from measured ones on average, but the seven deeper than 0.1 eV were 0.4 off and the worst 1.4; formation energies were 0.5 eV off for Schottky and Frenkel pairs, nearly all in halides, and a like calculation of neutral oxygen vacancies was 0.8 eV off."}, "notes": ["Charges from +1 to −1 were calculated, in a supercell of 48 atoms whose images lie 9.6 Å apart. There, at one mean-value k-point, away from Γ, VASP relaxed eleven defect structures with PBEsol, and then, with r²SCAN, the best at each charge that the defect held. A relaxation stops, often at its first step in the second functional, once it is predicted to gain under 4 meV more in the first or 8 meV in the second, and that gain is counted. One that runs out of steps may have up to 50 meV left. The size correction (after Kumagai and Oba) uses a static permittivity of 4.9 to 10.1 by axis.", "Where Zr has a partly filled d or f shell, its levels are less sure, since r²SCAN misplaces such a shell.", "The remaining notes are on the crystal's structure and ground state.", "A real form can lie above another if it is made at high pressure or temperature. DFT can also misrank two forms, as r²SCAN puts rutile above anatase, and hcp Co above bcc.", "The gap in r²SCAN is typically 20 to 30% too narrow, by our tests."], "caution": "Some of these results are doubtful; see the notes after them.", "structure": {"cell": {"a": 4.387, "b": 7.013, "c": 6.562, "beta": 95.62}, "sites": [["Y", "2e", 0.0397, 0.25, 0.1326], ["Se", "2e", 0.8175, 0.25, 0.6486], ["O", "2e", 0.0777, 0.25, 0.4796], ["O", "4f", 0.0564, 0.574, 0.1806], ["F", "2e", 0.5392, 0.25, 0.1412]], "relaxed_in": "r²SCAN", "starting_structure": "a calculated one from the Materials Project"}, "values": {"host_band_gap_eV": 5.5, "stable_charges": [1, 0, -1], "transition_levels": [{"charges": "+1/0", "above_valence_band_eV": 3.56, "below_conduction_band_eV": 1.94}, {"charges": "0/-1", "above_valence_band_eV": 3.64, "below_conduction_band_eV": 1.86}], "formation_energy_with_fermi_level_at_valence_band_top_eV": {"+1": -1.57, "0": 1.98, "-1": 5.63}, "formation_energy_with_fermi_level_in_mid_gap_eV": 1.18, "growth_for_these_energies": {"favours_the_defect": "most", "chemical_potentials_from_elements_at_0_K_eV": {"Zr": -8.8, "Y": -8.86}, "in_equilibrium_with": ["the phases into which the crystal would decompose, in its place", "elemental Se", "solid YF₃ from the Materials Project", "solid Y₃(SeO₃)₄F (structure by analogy)", "solid ZrO₂ from the Materials Project", "solid Zr(SeO₃)₂ (structure by analogy)"]}, "unpaired_electrons": {"+1": 0, "0": 1, "-1": 0}, "capture_of_a_carrier": {"charge_before": 0, "captures": "hole", "zero_phonon_line_eV": 3.55, "relaxation_energy_eV": 2.33, "mean_phonon_energy_meV": 42, "huang_rhys_factor": 55.9, "classical_barrier_to_nonradiative_capture_eV": 0.16, "emission_peak_if_radiative_eV": 1.23, "emission_width_at_300_K_eV": 0.9}}, "ground_state": {"method": "r²SCAN", "program": "our DFT code", "energy_above_hull_meV_per_atom": 11, "magnetic_order": "none"}, "notes_on_the_results": {"notes": ["Aligned by the mean electrostatic potential, HSE06's valence-band top lies 0.60 eV below r²SCAN's, and its conduction-band bottom 0.46 eV above r²SCAN's, whose gap is 4.44 eV with the supercell's settings. Unless it is said below, a deep level stays put while those edges move, so its depth changes by that edge's shift.", "At a charge of +1, it has 2 F at 2.05 Å and 5 O at 2.12 to 2.27 Å, where Y had 2 F at 2.19 Å and 5 O at 2.27 to 2.40 Å. At a charge of 0, with one unpaired electron and 56% of the atoms' spin on one Se, it has 5 O at 1.96 to 2.32 Å and 2 F at 2.09 Å, where Y had 2 F at 2.19 Å and 5 O at 2.27 to 2.40 Å. At a charge of −1, it has 5 O at 1.88 to 2.38 Å and 2 F at 2.10 to 2.13 Å, where Y had 2 F at 2.19 Å and 5 O at 2.27 to 2.40 Å, and lies 0.3 Å off the site, and one Se atom has moved 0.9 Å off its site.", "These energies put the crystal 11 meV per atom above its competing phases of other formulas, which is within the functional's error, so it is taken as level with them, which narrows the chemical potentials' range or fixes them.", "At a charge of 0 the defect can capture a hole from the valence-band top, which frees 3.55 eV. The atoms then move, by 4.9 amu^½ Å in mass-weighted distance, and give 2.33 eV to phonons, so the emission peaks at 1.23 eV. Of that relaxation, 0.40 eV is the correction for the cell's size, mostly for the ions' polarisation beyond it. The motion and its forces are only those within the cell. By the forces that set off that motion, the phonons' mean energy is 42 meV, and so the Huang–Rhys factor is 56. That makes the band 0.73 eV wide at half its height in the cold, and 0.90 eV at 300 K. The two states' parabolas cross 0.16 eV up, which is the classical barrier to capture without light. Any error in HSE06's gap passes into these energies. Stiff modes rule the phonons' mean energy, so the Huang–Rhys factor is a lower bound. The hole is taken from its band's edge, though by this method it first traps itself in this crystal, by 0.65 eV, which would lower the zero-phonon line by as much. In our tests in GaN, this method's emission peaks were 0.15 to 0.9 eV too low.", "F₂ and O₂ are taken as no richer than at 1000 K and 1 bar, and all else is at 0 K. With the Fermi level less than 1.57 eV above the valence-band top its energy is below zero, so it would form until it had pushed the Fermi level back.", "The charge 0 is stable by only 0.04 eV, which is within this method's error, so it may not be stable at all. Only the nearest neighbours are listed, so longer bonds may be left out. HSE06 often makes so wide a gap too narrow, by a few tenths of an eV or, in the widest, by over 2 eV, so levels may lie further from one edge or both than is given, and one just inside the true gap may be missed. The edges' error also passes into the formation energies of charged states, and of those with a shallow or localised carrier.", "The remaining notes are on the crystal's structure and ground state.", "Another structure of this formula, one from the Materials Project in space group P2_1/c, lies 7 meV per atom below the crystal."]}, "run_times": {"this_property": ["Our DFT code, r²SCAN single point (12 atoms, 48 k-points): 6 s on 4 vCPUs (Intel Xeon 6975P-C).", "Our DFT code, HSE06 single point with band energies (12 atoms, 24 k-points, bands at 3 k-points): 42 s on 16 vCPUs (Intel Xeon).", "Our DFT code, r²SCAN single point with band energies (12 atoms, 84 k-points, bands at 4 k-points): 10 s on 4 vCPUs (Intel Xeon 6975P-C).", "Our DFT code, r²SCAN DFPT Γ-point phonons, permittivity and Born charges with their ground state (12 atoms, 48 k-points, further k-points of its own for the field's response): 40 s on 4 vCPUs (AMD EPYC 9R45).", "pydefect, finite-size charge corrections, 12 runs: 2 to 3 s each on 4 vCPUs, summing to 25 s.", "Its runs, timed or not, include those on the perfect crystal, and any on an element, but not those behind its hull of competing phases."]}}